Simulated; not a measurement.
{"formula": "PbBi6Te10", "space_group": "R-3m", "property": "refractive index and optical absorption", "method": {"name": "r²SCAN+rVV10 by independent particles, moved to HSE06's gap, without excitons, local fields, phonons or spin–orbit coupling", "program": "dft", "known_error": "In our test on PbTe, whose gap spin–orbit coupling nearly closes, this method falsely made it a solar cell of 28% efficiency."}, "notes": ["Local fields would lower the index and the absorption most for light polarised perpendicular to its layers. In our tests on four layered semiconductors, that index less the one within the layers was 0.2 to 0.6 too high, so a large birefringence may be half the real one, and a small one many times too small or of the wrong sign. If p, d or f levels of Pb, Bi and Te form a band edge, spin–orbit coupling mixes them, which can brighten a weak or forbidden transition, though not one that parity forbids.", "The onsets share the error of HSE06's gap. In our tests on 56 compounds of Tl, Pb or Bi, HSE06 without spin–orbit coupling missed the measured gap by 0.5 eV on average, and was usually too wide.", "Coordinates of k are in the reciprocal axes of the conventional cell.", "The remaining notes are on the crystal's structure and ground state.", "The ground state's band edges weren't searched for again with spin–orbit coupling, so its gap with that may be too wide. The ground state's two gaps alone don't show whether spin–orbit coupling has inverted the bands.", "Without spin–orbit coupling, the gap in r²SCAN+rVV10 of a compound of Pb, Bi or Po can be far wider than the real one, as it is in PbTe and Bi₂Te₃.", "With spin–orbit coupling a gap in r²SCAN+rVV10 is usually too narrow, unless the bands are inverted, so it needn't be nearer the real one than the gap without."], "caution": "Some of these results are doubtful; see the notes after them.", "values": {"refractive_index_at_long_wavelengths": 4.97, "electronic_permittivity": 24.7, "refractive_index_at_589_nm": 7.39, "refractive_index_at_589_nm_by_polarisation": {"across c": 7.16, "along c": 8.05}, "birefringence_at_long_wavelengths": 0.195, "birefringence_at_589_nm": 0.895, "abbe_number": null, "onset_of_direct_absorption_at_1_per_μm_eV": 1.1, "onset_above_band_gap_eV": 0.26, "onset_of_direct_absorption_at_10_per_μm_eV": 1.45, "direct_absorption_at_589_nm_per_μm": 85, "efficiency_of_an_ideal_solar_cell_0.5_μm_thick_by_direct_absorption_percent": 23.3}, "structure": {"cell": {"a": 4.415, "c": 105.404}, "sites": [["Pb", "3a", 0, 0, 0], ["Bi", "6c", 0, 0, 0.2353], ["Bi", "6c", 0, 0, 0.2954], ["Bi", "6c", 0, 0, 0.47], ["Te", "6c", 0, 0, 0.054], ["Te", "6c", 0, 0, 0.1173], ["Te", "6c", 0, 0, 0.1806], ["Te", "6c", 0, 0, 0.3519], ["Te", "6c", 0, 0, 0.4153]], "relaxed_in": "r²SCAN+rVV10", "starting_structure": "a calculated one from the Materials Project"}, "ground_state": {"method": "r²SCAN+rVV10", "program": "dft", "energy_above_hull_meV_per_atom": 0, "magnetic_order": "none"}, "notes_on_the_results": {"notes": ["Spin–orbit coupling takes much of HSE06's gap, so this spectrum, which lacks it, may be far from the real one.", "Every transition is moved up by 0.16 eV, which makes the least direct gap 0.84 eV, as in HSE06. That is also its band gap.", "The transition across r²SCAN+rVV10's least direct gap, at the zone-boundary point k = (0, 0, 1.5), is weak: its Kane energy 2|p|²/m is 0.43 eV, as a mean over polarisations (0.00 across c and 1.3 along c). The first transition at that point whose mean Kane energy is 1 eV or more lies 0.34 eV higher.", "Up to 8 eV, the mean ε₂, smoothed by 0.1 eV, has peaks of 66 at 2.3 eV and 5.6 at 7.3 eV.", "Light of 589 nm lies above the direct gap, so the index there is the real part of a complex one, which we haven't tested and which can change fast with the wavelength. The mean index doesn't rise from 656 nm to 486, where it is 7.44 and 4.32, so it has no Abbe number.", "Sunlight (AM1.5G) offers 52.5 mA/cm² above the band gap of 0.84 eV, of which a film 500 nm thick on a mirror, with no reflection at its front, absorbs 46.0. With only the radiative loss of a perfect absorber with that gap, a film's efficiency would be 23.3%.", "Spin–orbit coupling, which is left out, narrows the least direct gap by 0.74 eV, and may move the onsets by as much. A solar cell's efficiency could be far from this one.", "Spin–orbit coupling may invert these bands, which would make this spectrum's edge false."]}, "run_times": {"this_property": ["HSE06 single point with band energies (17 atoms, 49 k-points, bands at 5 k-points): 61 s on 32 vCPUs (AMD EPYC).", "r²SCAN+rVV10 single point with independent-particle optics (17 atoms, 64 k-points, 233 bands, k·p interpolation between the k-points): 1.8 min on 4 vCPUs (AMD EPYC).", "r²SCAN+rVV10 single point with independent-particle optics (17 atoms, 64 k-points, 1 k-point for the optics, 29 empty bands): 60 s on 4 vCPUs (AMD EPYC).", "Together these used 44 vCPU-minutes."]}}